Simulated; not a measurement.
{"formula": "Zn3BeS4", "space_group": "R3m", "property": "band gap under pressure", "method": {"name": "r²SCAN, from cells of slightly less and more volume with the shape and atoms relaxed, at 0 K", "program": "dft", "known_error": "In our tests of r²SCAN on nine mostly stiff crystals without moments, the gap's dE/d ln V was on average 1.0 eV from the measured one and its dE/dP 7 meV per GPa, though a soft crystal's error per GPa can be many times that."}, "notes": ["The remaining notes are on the crystal's structure and ground state.", "The gap in r²SCAN is typically 20 to 30% too narrow, by our tests."], "values": {"gap_slope_with_pressure_meV_per_GPa": 56.7, "gap_slope_with_log_volume_eV": -4.65, "least_direct_gap_slope_with_log_volume_eV": -4.65, "hydrostatic_bulk_modulus_GPa": 82.1}, "structure": {"cell": {"a": 3.722, "c": 36.596}, "sites": [["Zn", "3a", 0, 0, 0], ["Zn", "3a", 0, 0, 0.247], ["Zn", "3a", 0, 0, 0.494], ["Be", "3a", 0, 0, 0.7466], ["S", "3a", 0, 0, 0.1837], ["S", "3a", 0, 0, 0.4303], ["S", "3a", 0, 0, 0.6895], ["S", "3a", 0, 0, 0.9367]], "relaxed_in": "r²SCAN", "starting_structure": "a calculated one from the Materials Project"}, "ground_state": {"method": "r²SCAN", "program": "dft", "energy_above_hull_meV_per_atom": 37, "band_gap_eV": 3.17, "magnetic_order": "none"}, "notes_on_the_results": {"notes": ["With 2% less and more volume (steps of 0.02 in ln V), and the shape and atoms relaxed, the pressure changes by +1.71 and −1.57 GPa, which is a bulk modulus of 82.1 GPa. Each 1% of volume changes a by 0.35% and c by 0.30%.", "The r²SCAN gap changes by +93 meV when squeezed and by −93 meV when stretched, so dE/d ln V is −4.65 eV and dE/dP is 56.7 meV per GPa.", "The gap stays direct, so the least direct gap has nearly the same slope."]}, "run_times": {"this_property": ["r²SCAN relaxation in a fixed cell, 5 runs (8 atoms, 256 k-points): from 10 s (1 step) to 21 s (5 steps) on 4 vCPUs (AMD EPYC), summing to 72 s.", "r²SCAN single point with band energies, 3 runs (8 atoms, 100 k-points, bands at 20 k-points): 7 s each on 4 vCPUs (AMD EPYC), summing to 21 s.", "Together these used 6.2 vCPU-minutes."]}}